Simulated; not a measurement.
{"fragment": "NH", "formula": "HN", "face": "Ni₂Al₃(10-11)", "about": "Part of a network of reactions for the thermal atomic layer deposition of Ni2Al3 on itself. The slab was cut from the crystal at rev-vdW-DF2's lattice (a = 4.023, c = 4.895 Å), and is 8.5 Å thick, with its lowest 56% of atoms held and Al outermost. In rev-vdW-DF2 it had the lowest surface energy of 27 endings of 9 low-index faces that aren't polar, each in its smallest cell, at chemical potentials midway between those of the film's equilibria with its two neighbouring solids. In rev-vdW-DF2's tests of this slab with Cl, CO and an adatom, a finer k-mesh than the energies' moved an energy of adsorption by up to 0.01 eV (0.9%), a wider cell (where the site was the same) by 0.01 eV (0.9%), and more held layers by 0.04 eV (2.9%), where the percentages are of those energies' mean size.", "method": "Plane-wave PAW DFT. rev-vdW-DF2 made the structures and vibrations, from starts that learned potentials proposed, and r²SCAN+rVV10, optB88-vdW and RPBE are single points on those structures. optB88-vdW is close kin to rev-vdW-DF2, so their agreement shows little, and RPBE has no dispersion, so it binds large fragments too weakly. A star marks what is adsorbed. Each fragment is alone in its cell on a clean face, where a film that grows is crowded and rough. Energies are electronic, with no zero-point energy unless they say so. The slab is Al60Ni30, with its lowest 50 atoms held, in a cell of 1.21 nm² by 22.5 Å, with a dipole correction. Its k-mesh is 2×2 shifted for structures and 3×3 for energies, which are extrapolated from a Gaussian smearing of 0.2 eV. Each energy had a search for lower electronic states. rev-vdW-DF2's also tested for a magnet, and the other methods have spin only where it found one. Free molecules and solids were relaxed in rev-vdW-DF2 too, in cells and meshes of their own, and each method has one cutoff for them and the slab. Atoms count as bonded within 1.22 times the sum of their covalent radii plus 0.1 Å, and hollows of different stacking aren't told apart. Wavenumbers are with the slab held still, so by the reduced mass the stretch of a bond to one of its atoms is too low, by up to about half where that atom is much the lighter.", "search": "The learned potential PET-MAD relaxed 32 starts, which were made by docking it at random sites. It then tried 16 changes to the lowest. Another learned potential relaxed 48 more starts. DFT relaxed 3 of the proposed structures.", "known_errors": ["Against 9 binding energies of H, O and small molecules on Ru, Rh and Ir, derived from measurements, the mean absolute error was 0.33 eV (29% of the mean size) in rev-vdW-DF2, 0.49 (43%) in r²SCAN+rVV10, 0.33 (29%) in optB88-vdW and 0.29 (25%) in RPBE. In rev-vdW-DF2, all of them were too strong. RPBE's error is mostly that of NH₃ and two alkanes, which it binds too weakly or not at all. In rev-vdW-DF2, 7 differences between them of over 0.2 eV (0.61 on average) were 25% off, and 100% had the right sign. So rev-vdW-DF2 missed our pass mark (0.2 eV and 25%, with differences under 50% off and 85% right in sign). Trends between faces are barely tested. No measured case had a halogen, a precursor or a large ligand, or was on Mo or a compound.", "A random 75 early fragments were searched again, about three times as hard and from another seed. In rev-vdW-DF2 that found a state over 0.1 eV lower (3% of a mean formation energy) in 6 of them, by at most 0.8 eV. The larger ones among them had had about 50 to 65 starts on PET-MAD, where later ones have 112."], "formation_energy_eV": {"reaction": "NH3(g) → NH* + H2(g)", "rev-vdW-DF2": -1.26, "r²SCAN+rVV10": -1.33, "optB88-vdW": -1.37, "RPBE": -0.84, "range": "0.53 eV, 44% of their mean size (0.11 eV without RPBE)", "signs": "agree"}, "in_rev-vdW-DF2": {"bonded": "N to 3 Al", "bonds_to_the_slab_Å": {"N1–Al(s)": [1.96, 1.96, 1.97]}, "own_bonds_Å": {"N1–H2": 1.03}, "bader_charge_e": -1.68, "bader_charges_e": {"N1": -2.03, "H2": 0.36}, "work_function_eV": {"clean": 3.87, "with_it": 3.68}, "largest_move_of_a_slab_atom_Å": 0.42, "wavenumbers_cm-1": "342 430 454 672 791 3365", "poses_and_their_eV_above_it_on_the_structures_mesh": [["N to 3 Al", 0.0], ["N to 4 Al", 0.02]], "structure_Å": "N1 0.00 0.00 0.87; H2 -0.10 0.08 1.89; Al(s) 1.52 -0.91 0.04; Al(s) 0.48 1.66 -0.09; Al(s) -1.22 -1.19 -0.08"}, "run_times": ["a search for a fragment's poses with the learned potential PET-MAD (92 atoms): 183 s on 16 vCPUs (Intel Xeon).", "relaxations with a learned potential, and not DFT (92 atoms): 3 s on one shared H100.", "rev-vdW-DF2 relaxation of a slab, 4 runs (90 to 92 atoms): 31 to 89 s each on 16 vCPUs (AMD EPYC, Intel Xeon).", "rev-vdW-DF2 single point on a slab, with a search for lower electronic states, 4 runs (90 to 92 atoms): 27 to 277 s each on 16 vCPUs (AMD EPYC, Intel Xeon).", "r²SCAN+rVV10 single point on a slab, with a search for lower electronic states, 2 runs (90 to 92 atoms): 115 to 267 s each on 16 vCPUs (AMD EPYC, Intel Xeon).", "optB88-vdW single point on a slab, with a search for lower electronic states, 2 runs (90 to 92 atoms): 38 to 39 s each on 16 vCPUs (AMD EPYC).", "RPBE single point on a slab, with a search for lower electronic states, 2 runs (90 to 92 atoms): 39 to 46 s each on 16 vCPUs (AMD EPYC, Intel Xeon).", "rev-vdW-DF2 force constants of an adsorbate by finite differences in the DFT code (92 atoms): 141 s on 16 vCPUs (AMD EPYC)."]}